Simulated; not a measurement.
{"series": "The ions of W(OH)X, in the gas", "what_changes": "the ligand X", "about": "These values are gathered from the members' own records, and the series may have further members that aren't given here. A pair of members is compared in the methods that have both. The methods disagree on it if two put it in opposite orders, each by more than any stated margin, and it's otherwise too close to tell if one is within that margin. Signs are counted likewise. A percentage is null where the mean size is within the margin. Agreement between methods doesn't show that they're right.", "quantities": [{"quantity": "the vertical ionisation energy, in eV", "methods_and_checks": ["Single points in PySCF, in a triple-zeta basis with diffuse functions (quadruple zeta for CCSD(T)), on ωB97X-D3(BJ) structures, with a shared spin–orbit shift and, unless the value is vertical, zero-point energy. A member may never have been made. The check that follows covers only the members that are marked as within it. On 24 measured vertical ionisation energies of transition metals' compounds (d⁰ and d¹⁰ halides and oxides, metallocenes and two carbonyls), ωB97M-V is off by a mean of 0.22 eV (2.3%), which passes the limit of 5% that was set beforehand, as do its trends."], "members": [{"member": "WF(OH) (X = F)", "note": "The methods disagree on the spin of WF(OH): the singlet is lower in r²SCAN-D4, by up to 0.12 eV. The relaxed WF(OH) is taken as the triplet in every method.", "ωB97M-V": 7.93, "PBE0-D3(BJ)": 7.54, "r²SCAN-D4": 7.3, "B2GP-PLYP-D3(BJ)": 7.72, "CCSD(T)": 7.68}, {"member": "WCl(OH) (X = Cl)", "note": "The methods disagree on the spin of WCl(OH): the quintet is lower in PBE0-D3(BJ) and r²SCAN-D4, by up to 0.24 eV. The relaxed WCl(OH) is taken as the triplet in every method. The methods disagree on the spin of WCl(OH): the singlet is lower in r²SCAN-D4, by up to 0.13 eV. The relaxed WCl(OH) is taken as the triplet in every method.", "ωB97M-V": 7.79, "PBE0-D3(BJ)": 7.36, "r²SCAN-D4": 7.12, "B2GP-PLYP-D3(BJ)": 7.56, "CCSD(T)": 7.53}, {"member": "W(OH)2 (X = OH, hydroxo)", "note": "The methods disagree on the spin of W(OH)2: the singlet is lower in r²SCAN-D4, by up to 0.12 eV. The relaxed W(OH)2 is taken as the triplet in every method.", "ωB97M-V": 7.26, "PBE0-D3(BJ)": 6.86, "r²SCAN-D4": 6.63, "B2GP-PLYP-D3(BJ)": 7.04, "CCSD(T)": 7.02}], "agreement": {"margin": 0.05, "all methods": {"on_each_member's_sign": {"agree": 3, "disagree": 0}, "on_each_pair's_order": {"agree": 3, "disagree": 0}}, "PBE0-D3(BJ) against ωB97M-V": {"on_each_member's_sign": {"agree": 3, "disagree": 0}, "on_each_pair's_order": {"agree": 3, "disagree": 0}, "mean_difference": -0.407, "mean_absolute_difference_as_percent_of_the_mean_size": 5.3, "mean_absolute_difference_in_changes_between_members_as_percent_of_their_mean_size": 6.0}, "r²SCAN-D4 against ωB97M-V": {"on_each_member's_sign": {"agree": 3, "disagree": 0}, "on_each_pair's_order": {"agree": 3, "disagree": 0}, "mean_difference": -0.643, "mean_absolute_difference_as_percent_of_the_mean_size": 8.4, "mean_absolute_difference_in_changes_between_members_as_percent_of_their_mean_size": 6.0}, "B2GP-PLYP-D3(BJ) against ωB97M-V": {"on_each_member's_sign": {"agree": 3, "disagree": 0}, "on_each_pair's_order": {"agree": 3, "disagree": 0}, "mean_difference": -0.22, "mean_absolute_difference_as_percent_of_the_mean_size": 2.9, "mean_absolute_difference_in_changes_between_members_as_percent_of_their_mean_size": 3.0}, "CCSD(T) against ωB97M-V": {"on_each_member's_sign": {"agree": 3, "disagree": 0}, "on_each_pair's_order": {"agree": 3, "disagree": 0}, "mean_difference": -0.25, "mean_absolute_difference_as_percent_of_the_mean_size": 3.3, "mean_absolute_difference_in_changes_between_members_as_percent_of_their_mean_size": 3.0}}}, {"quantity": "the adiabatic ionisation energy, in eV", "methods_and_checks": ["Single points in PySCF, in a triple-zeta basis with diffuse functions (quadruple zeta for CCSD(T)), on ωB97X-D3(BJ) structures, with a shared spin–orbit shift and, unless the value is vertical, zero-point energy. A member may never have been made. Each ion has the lowest form that any start reached. Other isomers weren't searched for, and may lie lower. The check that follows covers only the members that are marked as within it. On 23 measured adiabatic ionisation energies of transition metals' compounds (small oxides, carbonyls, Cp compounds and three monofluorides), ωB97M-V is off by a mean of 0.22 eV (2.9%), which passes the limit of 5% that was set beforehand, as do its trends."], "members": [{"member": "WF(OH) (X = F)", "note": "The methods disagree on the spin of WF(OH): the singlet is lower in r²SCAN-D4, by up to 0.12 eV. The relaxed WF(OH) is taken as the triplet in every method.", "ωB97M-V": 7.87, "PBE0-D3(BJ)": 7.47, "r²SCAN-D4": 7.24, "B2GP-PLYP-D3(BJ)": 7.67, "CCSD(T)": 7.65}, {"member": "WCl(OH) (X = Cl)", "note": "The methods disagree on the spin of WCl(OH): the quintet is lower in PBE0-D3(BJ) and r²SCAN-D4, by up to 0.24 eV. The relaxed WCl(OH) is taken as the triplet in every method. The methods disagree on the spin of WCl(OH): the singlet is lower in r²SCAN-D4, by up to 0.13 eV. The relaxed WCl(OH) is taken as the triplet in every method.", "ωB97M-V": 7.72, "PBE0-D3(BJ)": 7.3, "r²SCAN-D4": 7.06, "B2GP-PLYP-D3(BJ)": 7.52, "CCSD(T)": 7.5}, {"member": "W(OH)2 (X = OH, hydroxo)", "note": "The methods disagree on the spin of W(OH)2: the singlet is lower in r²SCAN-D4, by up to 0.12 eV. The relaxed W(OH)2 is taken as the triplet in every method.", "ωB97M-V": 7.22, "PBE0-D3(BJ)": 6.82, "r²SCAN-D4": 6.6, "B2GP-PLYP-D3(BJ)": 7.01, "CCSD(T)": 6.99}], "agreement": {"margin": 0.05, "all methods": {"on_each_member's_sign": {"agree": 3, "disagree": 0}, "on_each_pair's_order": {"agree": 3, "disagree": 0}}, "PBE0-D3(BJ) against ωB97M-V": {"on_each_member's_sign": {"agree": 3, "disagree": 0}, "on_each_pair's_order": {"agree": 3, "disagree": 0}, "mean_difference": -0.407, "mean_absolute_difference_as_percent_of_the_mean_size": 5.3, "mean_absolute_difference_in_changes_between_members_as_percent_of_their_mean_size": 3.1}, "r²SCAN-D4 against ωB97M-V": {"on_each_member's_sign": {"agree": 3, "disagree": 0}, "on_each_pair's_order": {"agree": 3, "disagree": 0}, "mean_difference": -0.637, "mean_absolute_difference_as_percent_of_the_mean_size": 8.4, "mean_absolute_difference_in_changes_between_members_as_percent_of_their_mean_size": 6.2}, "B2GP-PLYP-D3(BJ) against ωB97M-V": {"on_each_member's_sign": {"agree": 3, "disagree": 0}, "on_each_pair's_order": {"agree": 3, "disagree": 0}, "mean_difference": -0.203, "mean_absolute_difference_as_percent_of_the_mean_size": 2.7, "mean_absolute_difference_in_changes_between_members_as_percent_of_their_mean_size": 1.5}, "CCSD(T) against ωB97M-V": {"on_each_member's_sign": {"agree": 3, "disagree": 0}, "on_each_pair's_order": {"agree": 3, "disagree": 0}, "mean_difference": -0.223, "mean_absolute_difference_as_percent_of_the_mean_size": 2.9, "mean_absolute_difference_in_changes_between_members_as_percent_of_their_mean_size": 1.5}}}, {"quantity": "the adiabatic electron affinity, in eV", "methods_and_checks": ["Single points in PySCF, in a triple-zeta basis with diffuse functions (quadruple zeta for CCSD(T)), on ωB97X-D3(BJ) structures, with a shared spin–orbit shift and, unless the value is vertical, zero-point energy. A member may never have been made. Each ion has the lowest form that any start reached. Other isomers weren't searched for, and may lie lower. The check that follows covers only the members that are marked as within it. On 36 measured adiabatic electron affinities of transition metals' compounds (mostly oxides and carbonyls, with only two halides), ωB97M-V is off by a mean of 0.20 eV (9.8%), which passes the limit of 12% that was set beforehand, as do its trends."], "members": [{"member": "WF(OH) (X = F)", "note": "The methods disagree on the spin of WF(OH): the singlet is lower in r²SCAN-D4, by up to 0.12 eV. The relaxed WF(OH) is taken as the triplet in every method.", "ωB97M-V": 0.7, "PBE0-D3(BJ)": 0.82, "r²SCAN-D4": 0.84, "B2GP-PLYP-D3(BJ)": 0.7, "CCSD(T)": 0.84}, {"member": "WCl(OH) (X = Cl)", "note": "The methods disagree on the spin of WCl(OH): the quintet is lower in PBE0-D3(BJ) and r²SCAN-D4, by up to 0.24 eV. The relaxed WCl(OH) is taken as the triplet in every method. The methods disagree on the spin of WCl(OH): the singlet is lower in r²SCAN-D4, by up to 0.13 eV. The relaxed WCl(OH) is taken as the triplet in every method.", "ωB97M-V": 1.13, "PBE0-D3(BJ)": 1.23, "r²SCAN-D4": 1.26, "B2GP-PLYP-D3(BJ)": 1.12, "CCSD(T)": 1.26}, {"member": "W(OH)2 (X = OH, hydroxo)", "note": "The methods disagree on the spin of W(OH)2: the singlet is lower in r²SCAN-D4, by up to 0.12 eV. The relaxed W(OH)2 is taken as the triplet in every method.", "ωB97M-V": 0.36, "PBE0-D3(BJ)": 0.49, "r²SCAN-D4": 0.53, "B2GP-PLYP-D3(BJ)": 0.35, "CCSD(T)": 0.52}], "agreement": {"margin": 0.05, "all methods": {"on_each_member's_sign": {"agree": 3, "disagree": 0}, "on_each_pair's_order": {"agree": 3, "disagree": 0}}, "PBE0-D3(BJ) against ωB97M-V": {"on_each_member's_sign": {"agree": 3, "disagree": 0}, "on_each_pair's_order": {"agree": 3, "disagree": 0}, "mean_difference": 0.117, "mean_absolute_difference_as_percent_of_the_mean_size": 16.0, "mean_absolute_difference_in_changes_between_members_as_percent_of_their_mean_size": 3.9}, "r²SCAN-D4 against ωB97M-V": {"on_each_member's_sign": {"agree": 3, "disagree": 0}, "on_each_pair's_order": {"agree": 3, "disagree": 0}, "mean_difference": 0.147, "mean_absolute_difference_as_percent_of_the_mean_size": 20.1, "mean_absolute_difference_in_changes_between_members_as_percent_of_their_mean_size": 5.2}, "B2GP-PLYP-D3(BJ) against ωB97M-V": {"on_each_member's_sign": {"agree": 3, "disagree": 0}, "on_each_pair's_order": {"agree": 3, "disagree": 0}, "mean_difference": -0.00667, "mean_absolute_difference_as_percent_of_the_mean_size": 0.9, "mean_absolute_difference_in_changes_between_members_as_percent_of_their_mean_size": 1.3}, "CCSD(T) against ωB97M-V": {"on_each_member's_sign": {"agree": 3, "disagree": 0}, "on_each_pair's_order": {"agree": 3, "disagree": 0}, "mean_difference": 0.143, "mean_absolute_difference_as_percent_of_the_mean_size": 19.6, "mean_absolute_difference_in_changes_between_members_as_percent_of_their_mean_size": 3.9}}}, {"quantity": "the peak of the total cross section for ionisation by electrons, in Å²", "methods_and_checks": ["The binary-encounter-Bethe (BEB) model, on PySCF's Hartree–Fock orbitals with its threshold moved to DFT's ionisation energy, or on G₀W₀'s levels from ωB97X-D3(BJ). Both have core potentials beyond Ne. On 1 measured peak cross section of a transition metal's compound, BEB on Hartree–Fock's levels is off by 0.30 Å² (2.0%), but that is too few to judge."], "members": [{"member": "WF(OH) (X = F)", "note": "The methods disagree on the spin of WF(OH): the singlet is lower in r²SCAN-D4, by up to 0.12 eV. The relaxed WF(OH) is taken as the triplet in every method.", "BEB on Hartree–Fock's levels": 7.53, "BEB on G₀W₀'s levels": 9.18}, {"member": "WCl(OH) (X = Cl)", "note": "The methods disagree on the spin of WCl(OH): the quintet is lower in PBE0-D3(BJ) and r²SCAN-D4, by up to 0.24 eV. The relaxed WCl(OH) is taken as the triplet in every method. The methods disagree on the spin of WCl(OH): the singlet is lower in r²SCAN-D4, by up to 0.13 eV. The relaxed WCl(OH) is taken as the triplet in every method.", "BEB on Hartree–Fock's levels": 9.88, "BEB on G₀W₀'s levels": 11.7}, {"member": "W(OH)2 (X = OH, hydroxo)", "note": "The methods disagree on the spin of W(OH)2: the singlet is lower in r²SCAN-D4, by up to 0.12 eV. The relaxed W(OH)2 is taken as the triplet in every method.", "BEB on Hartree–Fock's levels": 8.87, "BEB on G₀W₀'s levels": 10.9}], "agreement": {"BEB on G₀W₀'s levels against BEB on Hartree–Fock's levels": {"on_each_member's_sign": {"agree": 3, "disagree": 0}, "on_each_pair's_order": {"agree": 3, "disagree": 0}, "mean_difference": 1.83, "mean_absolute_difference_as_percent_of_the_mean_size": 20.9, "mean_absolute_difference_in_changes_between_members_as_percent_of_their_mean_size": 16.2}}}, {"quantity": "the mean static electronic polarisability, in Å³", "methods_and_checks": ["ωB97M-V without its VV10 term, in PySCF, with all electrons in x2c-TZVPPall and diffuse functions. The polarisability is the electronic part alone, from the dipole in small static fields. The check that follows covers only the members that are marked as within it. On 16 measured polarisabilities (of hydrides, halides, three metallocenes and OsO4), ωB97M-V is off by a mean of 0.31 Å³ (3.6%), which passes the limit of 6% that was set beforehand, as do its trends."], "members": [{"member": "WF(OH) (X = F)", "note": "The methods disagree on the spin of WF(OH): the singlet is lower in r²SCAN-D4, by up to 0.12 eV. The relaxed WF(OH) is taken as the triplet in every method.", "ωB97M-V": 8.39}, {"member": "WCl(OH) (X = Cl)", "note": "The methods disagree on the spin of WCl(OH): the quintet is lower in PBE0-D3(BJ) and r²SCAN-D4, by up to 0.24 eV. The relaxed WCl(OH) is taken as the triplet in every method. The methods disagree on the spin of WCl(OH): the singlet is lower in r²SCAN-D4, by up to 0.13 eV. The relaxed WCl(OH) is taken as the triplet in every method.", "ωB97M-V": 10.2}, {"member": "W(OH)2 (X = OH, hydroxo)", "note": "The methods disagree on the spin of W(OH)2: the singlet is lower in r²SCAN-D4, by up to 0.12 eV. The relaxed W(OH)2 is taken as the triplet in every method.", "ωB97M-V": 9.4}]}]}